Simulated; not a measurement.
{"property": "XPS core-level shifts at a defect", "host": "α-Al₂O₃", "formula": "Al2O3", "space_group": "R-3c", "defect": "a vacancy of Al next to a vacancy of O", "symbol": "v_Al–v_O(-1)", "charge": -1, "series": ["Core-level shifts of the host's atoms around native defects in α-Al₂O₃"], "method": "Every value is calculated by DFT, and not measured, in the plane-wave PAW program VASP 6.6.1. The cell has 190 sites, on a lattice from r²SCAN in our DFT code, with one mean-value k-point, a cutoff of 410 eV and the PAW files Al_GW and O. The start is the lowest state of this charge in an earlier search of many sites, shapes and spins, in r²SCAN and HSE06. Its relaxation is in the meta-GGA r²SCAN, as a closed shell. That state's bonds, charges and core levels are used to choose at most three atoms, within 5.5 Å of the defect. On that structure, r²SCAN, the screened hybrid HSE06 and the GGA PBEsol give each one's binding energy as the difference of two total energies (ΔSCF), without and with a whole core hole. Its electron leaves the cell, the valence electrons relax, and the atoms and the other core electrons are held. The hole has no spin, and there is no spin–orbit coupling. Such an energy holds a constant of the PAW file, so only its shift is given, from a reference in the same supercell. Our own code aligns each cell with the perfect one by its far atoms' core levels, and takes out the potential of a charged defect's images, as Kumagai and Oba's point charges (Phys. Rev. B 89, 195205) in the crystal's calculated static permittivity. Bader charges are from critic2, with the smooth valence density summed in the whole density's basins, so they can differ from all-electron ones. The warm-ups start from neutral atoms' density, which in a charged cell draws a harmless warning from VASP's mixer (BRMIX).", "definitions": "A positive shift is to a higher binding energy. It's that between two peaks of one sample, with one Fermi level, in the limit of few defects. A defect that moves the Fermi level also moves all the peaks together, which isn't counted. A charged defect's own potential is counted, with no screening by free carriers or by a nearby defect of the other sign. The initial-state part is from the Kohn–Sham core level in the ground state, and the screening part is the rest, which is negative where the electrons screen the hole better than at the reference. The final state is the one that an SCF with a closed shell reached, and there are no satellites, widths or intensities. Few atoms lie beside a dilute defect, so a shift doesn't show that its peak could be seen. A small v is a vacancy.", "lab_check": "This method missed its lab check, whose mark was a mean miss of 25%. On 36 shifts of a host's atom with one or two known bonds changed, r²SCAN's mean miss was 0.63 eV, or 56% of the measured shifts' mean size (59% in HSE06 and 52% in PBEsol). Of the 34 that were measured at 0.3 eV or more, it gave 33 the right sign and 1 almost no shift, but it gave the smaller shift of Si–H in silicon the wrong sign. All are lines of O, C, Si, Ge or As, so no metal's line was checked, and none was measured at a lone defect in a bulk crystal. They are of the same bond at a surface, at an interface or in a film, where its strain, screening and charge differ. Our shift was too large in 13 of the 14 where our defect was charged (mostly O–H), and too small in 15 of the 22 where it was neutral. On 6 shifts between two forms of a guest, mostly in heavily doped or implanted samples, r²SCAN's mean miss was 2.55 eV (89%), with every sign right. Most of that miss is from two shifts in SiO₂ between forms of opposite charge, which it made about 2.5 times too large.", "known_error": "In our tests in r²SCAN, a cell about twice as large moved 35 shifts at 16 charged defects by a mean 0.02 eV (1.5% of their mean size) and at most 0.08, and 12 shifts at 6 neutral ones by a mean 0.04 eV (6%) and at most 0.15, at a deep defect in silicon. A cutoff of 600 eV with harder PAW files for the light elements moved 20 shifts by a mean 0.01 eV (0.7%). Like atoms' core levels in the perfect cells differ by up to 0.04 eV, and mostly by under 0.01, so a shift of under 0.1 eV means little. Searching 61 defects again, with three times the random moves, found a lower state at 7 of their 183 stable charges (4%).", "notes": ["In our tests on a few gas molecules, the frozen core of this PAW file for Al put two Al 2p shifts a mean 0.15 eV (12%) off all-electron ΔSCF's in PySCF."], "lines": [{"line": "Al 2p", "atom": "Al8", "which": "the Al whose bonds the defect changes most, or one of several such, which is on or near a site of its own, 2.1 Å from the nearest part of the defect", "neighbours_in_r²SCAN": "5 O at 1.74 to 2.04 Å", "Bader_charge_in_r²SCAN_e": 2.49, "against": "the line of Al in the perfect crystal", "shift_eV": {"r²SCAN": -0.17, "HSE06": -0.14, "PBEsol": -0.14}, "agreement_between_methods": "The three methods agree on the sign. They span 0.03 eV, or 20% of their mean size.", "parts_in_r²SCAN_eV": {"initial_state": -0.23, "screening": 0.06}, "alignment_and_images_included_in_r²SCAN_eV": -0.47, "reference_sites_in_r²SCAN": [{"neighbours": "6 O at 1.86 to 1.97 Å", "Bader_charge_e": 2.51}]}, {"line": "O 1s", "atom": "O1", "which": "the O whose bonds the defect changes most, or one of several such, which is on or near a site of its own, 2.0 Å from the nearest part of the defect", "neighbours_in_r²SCAN": "3 Al at 1.74 to 1.84 Å", "Bader_charge_in_r²SCAN_e": -1.64, "against": "the line of O in the perfect crystal", "shift_eV": {"r²SCAN": -1.86, "HSE06": -1.84, "PBEsol": -1.79}, "agreement_between_methods": "The three methods agree on the sign. They span 0.07 eV, or 4% of their mean size.", "parts_in_r²SCAN_eV": {"initial_state": -2.02, "screening": 0.16}, "alignment_and_images_included_in_r²SCAN_eV": -0.47, "reference_sites_in_r²SCAN": [{"neighbours": "4 Al at 1.86 to 1.97 Å", "Bader_charge_e": -1.67}]}, {"line": "Al 2p", "atom": "Al11", "which": "of the Al at and around the defect, the one with the largest initial-state shift, which is on or near a site of its own, 2.4 Å from the nearest part of the defect", "neighbours_in_r²SCAN": "6 O at 1.83 to 1.98 Å", "Bader_charge_in_r²SCAN_e": 2.52, "against": "the line of Al in the perfect crystal", "shift_eV": {"r²SCAN": -1.14, "HSE06": -1.13, "PBEsol": -1.09}, "agreement_between_methods": "The three methods agree on the sign. They span 0.05 eV, or 4% of their mean size.", "parts_in_r²SCAN_eV": {"initial_state": -1.18, "screening": 0.04}, "alignment_and_images_included_in_r²SCAN_eV": -0.47, "reference_sites_in_r²SCAN": [{"neighbours": "6 O at 1.86 to 1.97 Å", "Bader_charge_e": 2.51}]}], "structure_in_r²SCAN": {"shape": "A 6-fold site of Al is empty. A 4-fold site of O is empty. The two empty sites are 1.86 Å apart.", "largest_force_eV_per_Å": 0.03, "triplet_above_the_closed_shell_at_this_structure_and_k_point_eV": 4.51, "nearest_and_most_shifted_atoms": {"columns": "atom, x, y and z (Å from the defect's middle), Bader charge (e), and initial-state shift (eV; Al 2p and O 1s) from its own site in the perfect crystal, or for one of the defect's own atoms from its reference", "rows": ["O1 -0.301 2.301 0.469 -1.64 -2.02", "O2 2.243 0.528 0.476 -1.64 -1.97", "O3 1.194 -0.661 -1.835 -1.65 -1.65", "O4 1.235 2.017 -1.879 -1.64 -1.80", "O5 -1.105 0.667 -1.852 -1.64 -1.39", "Al6 0.614 -2.231 1.404 +2.48 +0.17", "Al7 -2.049 -0.676 1.840 +2.48 +0.14", "Al8 -1.992 -0.615 -1.070 +2.49 -0.23", "O9 -2.551 -1.883 0.431 -1.68 +0.25", "O10 -2.560 0.526 0.404 -1.68 +0.19", "Al11 0.458 0.682 -2.863 +2.52 -1.18", "O12 -0.972 -2.027 2.516 -1.68 +0.32", "Al13 0.462 3.247 -0.887 +2.51 -1.02", "Al14 2.682 -0.588 -0.895 +2.51 -0.91", "O15 -1.169 0.750 2.541 -1.67 -0.05", "O16 -1.174 -2.136 -1.701 -1.68 -0.09"]}, "primitive_cell_Å": ["-4.7596 0.0000 0.0000", "2.3798 -4.1219 0.0000", "-2.3798 1.3740 4.3321"], "supercell_matrix": [[-2, -3, -1], [0, 2, -1], [3, 0, -1]], "nearest_image_Å": 12.7}, "run_times": ["r²SCAN relaxation in VASP, with core levels and a triplet's single point (188 atoms): 986 s on 16 vCPUs (AMD EPYC).", "r²SCAN relaxation of the perfect cell in VASP, with core levels and Bader charges (190 atoms): 284 s on 16 vCPUs (AMD EPYC).", "r²SCAN single point in VASP, and its Bader charges in critic2, 2 runs (188 to 190 atoms): 215 to 226 s each on 16 vCPUs (AMD EPYC).", "r²SCAN single points without a core hole and with each, in VASP, from a semilocal warm-up, 3 runs (188 to 190 atoms): 305 to 618 s each on 16 vCPUs (AMD EPYC).", "HSE06 single point without a core hole, in VASP, from a semilocal warm-up, 2 runs (188 to 190 atoms): 979 to 1,322 s each on 16 vCPUs (AMD EPYC).", "HSE06 single point with a core hole, in VASP, from a semilocal warm-up, 5 runs (188 to 190 atoms): 1,000 to 1,482 s each on 16 vCPUs (AMD EPYC, Intel Xeon).", "PBEsol single points without a core hole and with each, in VASP, from a semilocal warm-up, 3 runs (188 to 190 atoms): 177 to 586 s each on 16 vCPUs (AMD EPYC).", "PBEsol single point without a core hole, in VASP, from a semilocal warm-up (190 atoms): 63 s on 16 vCPUs (Intel Xeon)."]}